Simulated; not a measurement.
{"formula": "SnGe3O8", "space_group": "Immm", "property": "infrared spectrum", "method": {"name": "r²SCAN, from the harmonic vibrations at Γ and the Born charges", "program": "dft", "known_error": "In our tests of r²SCAN on 200 measured infrared and Raman lines of 41 crystals, half of the frequencies were within 1.6% and nine in ten within 7%, soft ones worst, but no intensity was compared with a measurement."}, "notes": ["By symmetry, the optical modes are 5Ag + 3B1g + 4B2g + 3B3g, seen in Raman spectra alone; 5B1u + 6B2u + 6B3u, seen in infrared spectra alone; and Au, seen in neither.", "The lines are at their harmonic, transverse frequencies. Stability away from Γ wasn't calculated. Intensities are areas, averaged over directions and for a mole of the formula as it's written. A relative one has the largest as 100, and is null where symmetry forbids the line. Brackets give the direction of the field that is absorbed. Only the main shares of the kinetic energy are given. A line with no motion named may still stretch bonds.", "The values leave out spin–orbit coupling.", "The remaining notes are on the crystal's structure and ground state.", "The gap of an oxide of Zn, Cd, In or tetravalent Sn in r²SCAN is often half the real one."], "structure": {"cell": {"a": 5.914, "b": 6.322, "c": 6.424}, "sites": [["Sn", "2a", 0, 0, 0], ["Ge", "2b", 0, 0.5, 0.5], ["Ge", "4f", 0.2527, 0.5, 0], ["O", "4i", 0, 0, 0.3144], ["O", "4j", 0.5, 0, 0.3107], ["O", "8n", 0.2667, 0.1998, 0]], "relaxed_in": "r²SCAN", "starting_structure": "an ordered model of a disordered alloy, made by putting other elements into a structure from the Materials Project or the Crystallography Open Database and relaxing it with the learned potential PET-OMat"}, "values": {"infrared_active_lines": 17, "strongest_line_cm-1": 469, "its_intensity_km_per_mol": 2856, "total_intensity_km_per_mol": 9825, "highest_polar_longitudinal_frequency_cm-1": 815, "lines": [{"frequency_cm-1": 134, "symmetry": "B2u (∥ b)", "relative_intensity": 0, "raman_active": false, "kinetic_energy": "Sn 51%, Ge 30%, O 19%"}, {"frequency_cm-1": 148, "symmetry": "B3g", "relative_intensity": null, "raman_active": true, "kinetic_energy": "O 100%"}, {"frequency_cm-1": 166, "symmetry": "B2g", "relative_intensity": null, "raman_active": true, "kinetic_energy": "Ge 75%, O 25%"}, {"frequency_cm-1": 183, "symmetry": "B1u (∥ c)", "relative_intensity": 15, "raman_active": false, "kinetic_energy": "Ge 77%, Sn 17%"}, {"frequency_cm-1": 190, "symmetry": "B3u (∥ a)", "relative_intensity": 0, "raman_active": false, "kinetic_energy": "Ge 64%, Sn 29%"}, {"frequency_cm-1": 247, "symmetry": "B1u (∥ c)", "relative_intensity": 43, "raman_active": false, "kinetic_energy": "O 61%, Sn 37%"}, {"frequency_cm-1": 268, "symmetry": "B1g", "relative_intensity": null, "raman_active": true, "kinetic_energy": "Ge 99%"}, {"frequency_cm-1": 270, "symmetry": "B2g", "relative_intensity": null, "raman_active": true, "kinetic_energy": "O 76%, Ge 24%"}, {"frequency_cm-1": 290, "symmetry": "Au", "relative_intensity": null, "raman_active": false, "kinetic_energy": "O 100%"}, {"frequency_cm-1": 309, "symmetry": "B2u (∥ b)", "relative_intensity": 43, "raman_active": false, "kinetic_energy": "O 77%, Ge 17%"}, {"frequency_cm-1": 317, "symmetry": "B3g", "relative_intensity": null, "raman_active": true, "kinetic_energy": "O 100%"}, {"frequency_cm-1": 329, "symmetry": "B2u (∥ b)", "relative_intensity": 7, "raman_active": false, "kinetic_energy": "O 79%"}, {"frequency_cm-1": 333, "symmetry": "B1u (∥ c)", "relative_intensity": 3, "raman_active": false, "kinetic_energy": "Ge 58%, O 27%, Sn 15%"}, {"frequency_cm-1": 351, "symmetry": "B2u (∥ b)", "relative_intensity": 13, "raman_active": false, "kinetic_energy": "Ge 86%"}, {"frequency_cm-1": 385, "symmetry": "B3u (∥ a)", "relative_intensity": 3, "raman_active": false, "kinetic_energy": "Ge 52%, Sn 39%"}, {"frequency_cm-1": 397, "symmetry": "Ag", "relative_intensity": null, "raman_active": true, "kinetic_energy": "Ge 99%"}, {"frequency_cm-1": 445, "symmetry": "B3g", "relative_intensity": null, "raman_active": true, "kinetic_energy": "O 100%"}, {"frequency_cm-1": 459, "symmetry": "B2g", "relative_intensity": null, "raman_active": true, "kinetic_energy": "O 100%", "motion": "stretches Ge–O"}, {"frequency_cm-1": 469, "symmetry": "B3u (∥ a)", "relative_intensity": 100, "raman_active": false, "kinetic_energy": "O 70%, Ge 30%", "motion": "stretches Ge–O"}, {"frequency_cm-1": 512, "symmetry": "B1u (∥ c)", "relative_intensity": 8, "raman_active": false, "kinetic_energy": "O 87%", "motion": "stretches Ge–O"}, {"frequency_cm-1": 518, "symmetry": "B1g", "relative_intensity": null, "raman_active": true, "kinetic_energy": "O 100%", "motion": "stretches Ge–O"}, {"frequency_cm-1": 531, "symmetry": "B3u (∥ a)", "relative_intensity": 9, "raman_active": false, "kinetic_energy": "O 96%", "motion": "stretches Ge–O"}, {"frequency_cm-1": 578, "symmetry": "Ag", "relative_intensity": null, "raman_active": true, "kinetic_energy": "O 100%", "motion": "stretches Ge–O"}, {"frequency_cm-1": 598, "symmetry": "B2g", "relative_intensity": null, "raman_active": true, "kinetic_energy": "O 99%", "motion": "stretches Ge–O"}, {"frequency_cm-1": 605, "symmetry": "B1g", "relative_intensity": null, "raman_active": true, "kinetic_energy": "O 99%", "motion": "stretches Ge–O"}, {"frequency_cm-1": 621, "symmetry": "B2u (∥ b)", "relative_intensity": 36, "raman_active": false, "kinetic_energy": "O 92%", "motion": "stretches Ge–O"}, {"frequency_cm-1": 622, "symmetry": "B3u (∥ a)", "relative_intensity": 6, "raman_active": false, "kinetic_energy": "O 92%", "motion": "stretches Ge–O"}, {"frequency_cm-1": 660, "symmetry": "B1u (∥ c)", "relative_intensity": 39, "raman_active": false, "kinetic_energy": "O 91%", "motion": "stretches Ge–O"}, {"frequency_cm-1": 682, "symmetry": "Ag", "relative_intensity": null, "raman_active": true, "kinetic_energy": "O 100%", "motion": "stretches Ge–O"}, {"frequency_cm-1": 692, "symmetry": "B2u (∥ b)", "relative_intensity": 16, "raman_active": false, "kinetic_energy": "O 95%"}, {"frequency_cm-1": 763, "symmetry": "Ag", "relative_intensity": null, "raman_active": true, "kinetic_energy": "O 100%", "motion": "stretches Ge–O"}, {"frequency_cm-1": 785, "symmetry": "B3u (∥ a)", "relative_intensity": 0, "raman_active": false, "kinetic_energy": "O 98%", "motion": "stretches Ge–O"}, {"frequency_cm-1": 855, "symmetry": "Ag", "relative_intensity": null, "raman_active": true, "kinetic_energy": "O 100%", "motion": "stretches Ge–O"}]}, "ground_state": {"method": "r²SCAN", "program": "dft", "energy_above_hull_meV_per_atom": 42, "magnetic_order": "none"}, "notes_on_the_results": {"notes": ["The Born charges, as means over directions and each element's atoms, are 4.21 for Sn, 4.27 for Ge and −2.13 for O."]}, "run_times": {"this_property": ["r²SCAN DFPT Γ-point phonons, permittivity and Born charges with their ground state (12 atoms, 5×5×5 k-mesh, 5×5×5 k-mesh for the density and further k-points of its own for the field's response): 95 s on 4 vCPUs (Intel Xeon 6975P-C)."]}}